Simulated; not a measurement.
{"material": "amorphous SiO₂/largely crystalline HfO₂ with an oxide layer of 50% Ga and 50% In", "family": "dipole layers between amorphous silica and largely crystalline hafnia", "design": {"dopant": "Ga", "codopant": "In", "share": 50}, "added_cations_1e14_per_cm2": {"Ga": 3.63, "In": 3.63}, "method": "Learned potentials made this structure. NEP89 quenched the two films, and PET-MAD relaxed them, and then, with every mass set to 25 u, melted the middle of the stack at 5000 K, held it at 3200 K for 4.5 ps, cooled it to 1400 K in 9 ps and then to 100 K, and relaxed it. r²SCAN at 500 eV (PAW, Γ point, dipole correction) then relaxed it for up to 12 steps, towards 0.12 eV/Å. Atoms tagged 0 stayed where the potentials put them, and those tagged 2 moved as one body. The undoped stacks' and crystalline oxides' values were calculated beforehand in the DFT code, with the same PAW files. A threshold shift is the vacuum step of a blank, which is the same stack with a layer of HfO₂, less this stack's.", "check_against_measurements": "This method missed its check: for six elements, differences between mean shifts were 0.32 V off, where 0.25 was allowed and predicting no change gives 0.44. That supports a large change's direction, and not its size. The other quantities are unchecked. No measured shift was compared for Ga. No measured shift was compared for In.", "limits": "There is no silicon channel, gate metal or fixed charge, and the layer was put at the interface by hand. The potentials have no explicit long-range electrostatics. PET-MAD's energies favour large dipoles more than r²SCAN's do, so it probably exaggerates differences between layers. The slab's free faces can set its gap. The melt's height is fixed by an assumed volume for each oxide, which the added thickness mostly repeats.", "note": "This is one small glass. Its step scatters from glass to glass by 0.6 to 1.2 V, depending on the layer, so only the mean of many is a prediction. A state's shares are as the DFT code divides it among the atoms, and another division would give other shares.", "zero_of_the_shifts": "The blank only adds HfO₂ to HfO₂, which should shift nothing, yet its vacuum step lies 0.26 ± 0.05 V from that of the stack with no layer, for an unknown cause. So the zero of these shifts is unsure by about that much, and those from the blank were mostly more negative than the measured ones. This layer's mean shift is negative from the blank and positive from the stack with no layer, so the calculation doesn't show which way it moves a threshold.", "threshold_shift_of_all_cells_V": {"mean": -0.091, "standard_error": 0.069, "cells": 128, "mean_from_the_stack_with_no_layer": 0.173}, "r2SCAN": {"vacuum_step_hafnia_less_silica_eV": -1.434, "slab_gap_eV": 3.291, "highest_filled_state_shares": {"O": 0.95, "Si": 0.0, "Hf": 0.05, "In": 0.0, "Ga": 0.0}, "lowest_empty_state_shares": {"O": 0.51, "Si": 0.01, "Hf": 0.11, "In": 0.33, "Ga": 0.04}, "threshold_shift_V": 0.051, "largest_force_left_eV_per_angstrom": 0.118, "dopants": {"Ga": {"effective_coordination_number": 4.25, "oxygen_bond_angstrom": 1.889, "share_of_its_oxygens_on_Si": 0.29, "share_of_its_oxygens_on_Hf": 0.71}, "In": {"effective_coordination_number": 4.9, "oxygen_bond_angstrom": 2.124, "share_of_its_oxygens_on_Si": 0.33, "share_of_its_oxygens_on_Hf": 0.76}}, "Si_O_Si_bridges": 41, "oxygens_on_one_Si": 14, "O_O_bonds": 0}, "structure_from_the_learned_potentials": {"cell_angstrom": [10.5, 10.5, 29.0], "elements": "O O O O O O O O Si O Si O O O Si O Si O O Si O Si O O Si Si Si O O O Si O O O Si O Si O O O Si O O O O O O O O Si Si Si Si O Si O O O O Si O O Si O Si O Si O O O Si Si Hf O O Hf Hf O O O O Hf O O O O O Hf O Hf O O O O Hf O O Hf O Hf O Hf O O O O O O Hf O O O O Hf Hf Hf O Hf O O Hf O O O Hf O Hf O O O Hf Hf O O Hf O Hf O O O Hf O Hf O O O O In O In O O O O Ga O O Ga Ga Ga In O In O", "tags": "00101010110110110010100000011110010101010110100010100010111100111010101121212222121221211112112121121212221122221211212211212212212211211112121111111111111111111111", "positions_angstrom": [[5.346, 7.885, 5.623], [6.791, 5.822, 6.024], [1.208, 0.588, 12.549], [0.037, 2.566, 6.839], [8.833, 7.407, 10.672], [3.437, 4.273, 8.258], [2.723, 7.666, 11.94], [1.665, 0.792, 5.871], [4.834, 0.167, 14.928], [7.645, 1.961, 10.423], [1.586, 2.216, 6.633], [7.411, 4.585, 10.213], [1.775, 9.739, 10.421], [2.336, 8.826, 7.369], [8.222, 0.614, 9.697], [1.711, 3.615, 10.039], [7.77, 0.373, 6.472], [4.191, 5.452, 6.0], [5.73, 3.209, 11.964], [1.474, 7.513, 7.846], [3.352, 2.177, 12.563], [8.383, 5.905, 6.293], [7.542, 0.557, 8.067], [5.347, 9.317, 7.82], [9.937, 8.491, 6.083], [5.214, 8.133, 8.934], [2.143, 9.734, 6.008], [0.661, 6.098, 11.392], [6.916, 8.252, 12.381], [4.033, 8.57, 9.894], [2.518, 1.092, 13.425], [5.153, 6.782, 8.019], [8.458, 3.424, 8.158], [3.551, 4.743, 11.896], [2.932, 2.97, 9.073], [4.214, 2.144, 18.007], [5.375, 6.476, 6.422], [7.935, 1.972, 15.064], [8.534, 5.994, 7.918], [5.019, 1.772, 15.115], [9.028, 3.075, 6.66], [7.58, 9.852, 10.429], [9.985, 4.817, 9.639], [8.937, 9.77, 6.173], [3.235, 7.041, 15.108], [9.098, 7.178, 5.546], [3.725, 9.862, 5.567], [1.899, 6.135, 7.066], [9.853, 0.445, 10.3], [8.52, 4.809, 9.029], [0.503, 10.225, 11.304], [2.922, 4.879, 6.827], [5.168, 9.394, 6.191], [10.449, 7.977, 7.538], [9.128, 2.67, 16.017], [0.84, 8.941, 5.304], [6.449, 7.691, 9.839], [0.054, 3.749, 12.109], [10.267, 3.33, 15.111], [0.526, 4.449, 10.773], [6.382, 10.398, 5.758], [2.355, 1.893, 8.02], [2.569, 8.312, 10.475], [4.074, 2.598, 10.128], [7.271, 3.313, 11.24], [8.192, 1.866, 5.964], [4.09, 3.25, 11.638], [2.261, 3.598, 6.035], [1.794, 7.324, 9.412], [8.988, 4.465, 5.809], [9.973, 7.269, 11.816], [7.468, 8.307, 10.892], [3.945, 2.354, 23.271], [4.11, 6.958, 19.679], [2.656, 4.107, 23.641], [2.825, 8.562, 16.536], [1.28, 4.106, 22.171], [0.158, 9.356, 21.874], [7.938, 5.849, 21.68], [7.932, 9.351, 21.68], [6.62, 9.295, 18.096], [3.942, 9.354, 23.271], [8.036, 3.568, 12.635], [5.411, 5.855, 21.873], [5.096, 7.604, 23.692], [6.103, 5.422, 17.588], [2.684, 9.354, 21.688], [9.674, 4.65, 13.735], [9.556, 1.668, 19.397], [4.819, 6.057, 15.953], [6.464, 0.936, 19.943], [7.902, 7.603, 23.632], [6.792, 3.994, 19.993], [1.303, 7.569, 20.102], [1.279, 7.607, 22.173], [9.911, 5.836, 15.819], [2.651, 0.604, 23.642], [5.418, 0.504, 18.215], [6.624, 6.783, 15.434], [3.948, 5.854, 23.269], [1.634, 0.813, 19.964], [6.531, 4.106, 22.166], [8.746, 7.171, 17.746], [10.342, 7.607, 23.696], [5.098, 4.105, 23.693], [2.654, 7.607, 23.644], [7.896, 4.634, 14.859], [3.91, 4.386, 19.461], [9.19, 9.354, 23.264], [2.688, 5.858, 21.687], [0.16, 2.357, 21.875], [5.406, 9.356, 21.876], [1.435, 4.156, 19.967], [9.192, 2.355, 23.264], [8.048, 5.58, 16.629], [3.375, 2.8, 16.162], [5.094, 0.606, 23.695], [2.698, 2.658, 19.483], [7.901, 0.607, 23.628], [10.341, 0.605, 23.692], [2.371, 5.96, 19.487], [1.723, 2.36, 17.727], [7.904, 4.108, 23.641], [9.683, 1.237, 16.591], [6.524, 0.606, 22.163], [7.934, 2.363, 21.68], [7.778, 2.321, 19.274], [0.163, 5.857, 21.88], [10.345, 4.104, 23.694], [4.235, 9.735, 19.233], [1.277, 0.606, 22.171], [9.192, 5.853, 23.266], [1.795, 9.867, 17.665], [4.853, 4.207, 15.139], [6.526, 7.606, 22.162], [2.803, 4.676, 16.492], [5.579, 5.476, 19.498], [8.548, 3.61, 17.288], [0.897, 8.1, 15.816], [2.686, 2.352, 21.689], [1.402, 6.021, 15.806], [5.408, 2.356, 21.875], [0.374, 0.86, 18.167], [9.824, 9.505, 18.38], [2.231, 1.799, 14.862], [10.459, 8.822, 12.006], [4.243, 10.172, 16.378], [6.452, 3.232, 14.198], [6.597, 7.384, 19.943], [2.275, 9.306, 19.626], [8.707, 9.249, 15.614], [7.135, 1.303, 17.496], [4.516, 7.649, 17.218], [9.302, 6.699, 13.184], [7.787, 0.325, 15.982], [6.345, 10.052, 14.8], [2.062, 6.874, 17.69], [2.372, 6.0, 12.507], [5.249, 8.232, 18.825], [9.872, 8.39, 16.832], [7.551, 8.189, 14.24], [3.643, 10.39, 13.813], [8.214, 8.634, 19.329], [1.313, 5.447, 13.891]]}, "structure_after_r2SCAN": {"cell_angstrom": [10.5, 10.5, 29.0], "elements": "O O O O O O O O Si O Si O O O Si O Si O O Si O Si O O Si Si Si O O O Si O O O Si O Si O O O Si O O O O O O O O Si Si Si Si O Si O O O O Si O O Si O Si O Si O O O Si Si Hf O O Hf Hf O O O O Hf O O O O O Hf O Hf O O O O Hf O O Hf O Hf O Hf O O O O O O Hf O O O O Hf Hf Hf O Hf O O Hf O O O Hf O Hf O O O Hf Hf O O Hf O Hf O O O Hf O Hf O O O O In O In O O O O Ga O O Ga Ga Ga In O In O", "tags": "00101010110110110010100000011110010101010110100010100010111100111010101121212222121221211112112121121212221122221211212211212212212211211112121111111111111111111111", "positions_angstrom": [[5.346, 7.885, 5.623], [6.791, 5.822, 6.024], [1.202, 0.488, 12.448], [0.037, 2.566, 6.839], [8.848, 7.34, 10.628], [3.437, 4.273, 8.258], [2.707, 7.576, 11.959], [1.665, 0.792, 5.871], [4.873, -0.133, 14.681], [7.657, 1.9, 10.356], [1.586, 2.216, 6.633], [7.405, 4.554, 10.203], [1.756, 9.605, 10.386], [2.336, 8.826, 7.369], [8.231, 0.545, 9.67], [1.75, 3.634, 10.041], [7.77, 0.373, 6.472], [4.191, 5.452, 6.0], [5.753, 3.071, 11.911], [1.474, 7.513, 7.846], [3.355, 2.09, 12.512], [8.383, 5.905, 6.293], [7.542, 0.557, 8.067], [5.347, 9.317, 7.82], [9.937, 8.491, 6.083], [5.214, 8.133, 8.934], [2.143, 9.734, 6.008], [0.645, 6.055, 11.383], [6.841, 8.063, 12.269], [4.066, 8.505, 9.955], [2.555, 0.909, 13.27], [5.153, 6.782, 8.019], [8.458, 3.424, 8.158], [3.652, 4.686, 11.98], [2.932, 2.97, 9.073], [4.264, 1.736, 17.827], [5.375, 6.476, 6.422], [7.986, 1.649, 14.841], [8.534, 5.994, 7.918], [5.073, 1.456, 14.976], [9.028, 3.075, 6.66], [7.606, 9.815, 10.477], [10.008, 4.812, 9.583], [8.937, 9.77, 6.173], [3.25, 6.591, 14.698], [9.098, 7.178, 5.546], [3.725, 9.862, 5.567], [1.899, 6.135, 7.066], [9.863, 0.35, 10.222], [8.52, 4.809, 9.029], [0.479, 10.11, 11.24], [2.922, 4.879, 6.827], [5.168, 9.394, 6.191], [10.449, 7.977, 7.538], [9.164, 2.344, 15.812], [0.84, 8.941, 5.304], [6.53, 7.698, 9.701], [0.002, 3.636, 11.962], [10.288, 3.075, 14.94], [0.548, 4.471, 10.736], [6.382, 10.398, 5.758], [2.355, 1.893, 8.02], [2.584, 8.201, 10.488], [4.083, 2.577, 10.106], [7.274, 3.236, 11.165], [8.192, 1.866, 5.964], [4.108, 3.191, 11.627], [2.261, 3.598, 6.035], [1.83, 7.245, 9.391], [8.988, 4.465, 5.809], [9.98, 7.171, 11.778], [7.487, 8.241, 10.83], [3.964, 1.902, 22.993], [4.103, 6.532, 19.351], [2.675, 3.655, 23.363], [2.78, 8.227, 16.189], [1.299, 3.654, 21.893], [0.177, 8.904, 21.596], [7.956, 5.397, 21.402], [7.951, 8.899, 21.402], [6.62, 8.859, 17.797], [3.961, 8.902, 22.994], [8.054, 3.427, 12.551], [5.43, 5.403, 21.595], [5.115, 7.152, 23.414], [6.067, 5.075, 17.373], [2.703, 8.902, 21.41], [9.654, 4.435, 13.601], [9.582, 1.248, 19.154], [4.884, 5.738, 15.699], [6.509, 0.472, 19.677], [7.921, 7.151, 23.354], [6.8, 3.564, 19.723], [1.329, 7.105, 19.827], [1.298, 7.155, 21.895], [9.874, 5.522, 15.694], [2.67, 0.152, 23.365], [5.452, 0.079, 17.949], [6.664, 6.454, 15.251], [3.967, 5.402, 22.991], [1.648, 0.358, 19.704], [6.55, 3.654, 21.888], [8.775, 6.809, 17.588], [10.362, 7.155, 23.418], [5.117, 3.653, 23.416], [2.673, 7.155, 23.366], [7.884, 4.284, 14.795], [3.926, 3.962, 19.252], [9.21, 8.902, 22.986], [2.707, 5.406, 21.41], [0.179, 1.904, 21.597], [5.426, 8.904, 21.598], [1.446, 3.718, 19.697], [9.211, 1.903, 22.986], [8.035, 5.203, 16.541], [3.41, 2.458, 16.029], [5.113, 0.154, 23.418], [2.734, 2.224, 19.262], [7.92, 0.155, 23.351], [10.36, 0.153, 23.415], [2.38, 5.512, 19.171], [1.766, 1.949, 17.516], [7.922, 3.656, 23.364], [9.736, 0.904, 16.343], [6.543, 0.154, 21.886], [7.953, 1.911, 21.403], [7.813, 1.902, 19.036], [0.182, 5.405, 21.602], [10.364, 3.652, 23.417], [4.248, 9.319, 18.951], [1.296, 0.154, 21.893], [9.211, 5.401, 22.989], [1.822, 9.48, 17.371], [4.803, 3.868, 14.992], [6.545, 7.154, 21.885], [2.754, 4.306, 16.446], [5.578, 5.06, 19.296], [8.572, 3.222, 17.135], [0.889, 7.705, 15.521], [2.705, 1.9, 21.411], [1.35, 5.593, 15.685], [5.427, 1.904, 21.597], [0.396, 0.46, 17.919], [9.858, 9.124, 18.135], [2.262, 1.469, 14.762], [10.42, 8.741, 12.0], [4.232, 9.812, 16.08], [6.458, 2.914, 14.078], [6.581, 6.982, 19.682], [2.292, 8.85, 19.331], [8.746, 8.907, 15.431], [7.164, 0.9, 17.253], [4.451, 7.312, 16.892], [9.263, 6.548, 13.124], [7.831, -0.009, 15.723], [6.385, 9.757, 14.578], [2.057, 6.576, 17.419], [2.606, 5.979, 12.784], [5.242, 7.804, 18.521], [9.893, 7.99, 16.606], [7.625, 7.836, 14.058], [3.702, 10.195, 13.526], [8.199, 8.281, 19.08], [1.266, 5.159, 13.762]]}, "run_times": ["melt and quench of 2 cells with the learned potential PET-MAD, 64 runs (164 atoms): 2,065 to 4,685 s each on 4 vCPUs (AMD EPYC, Intel Xeon).", "r²SCAN relaxation, 128 runs (164 atoms): 97 to 764 s each on 16 vCPUs (AMD EPYC, Intel Xeon).", "HSE06 single point, 4 runs (164 atoms): 404 to 773 s each on 16 vCPUs (AMD EPYC, Intel Xeon)."]}